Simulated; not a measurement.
{"formula": "Cu2BeSnS4", "space_group": "I-42m", "property": "surface energy and band edges", "of": {"face": "(1 1 1)", "terminations": ["2 S, with BeSn at 0.44 Å beneath it as cut", "2 Cu, with S at 0.26 Å beneath it as cut"]}, "method": {"name": "r²SCAN on a slab", "program": "dft"}, "notes": ["The cut breaks 4.8 Cu–S (2.29 Å), 2.4 Be–S (2.13 Å) and 2.4 Sn–S (2.44 Å) bonds per nm², for the two new faces together.", "The slab's two sides differ, so its energy and stress are their means, and any pair of numbers is in the order of the terminations.", "The slab is bare and stoichiometric. A learned potential (PET-OMat) chose its cut.", "The values leave out spin–orbit coupling.", "The remaining notes are on the crystal's structure and ground state.", "r²SCAN puts Cu's and Ag's filled d levels too high, so such a compound's gap is typically 0.6 to 1.1 eV too narrow, and can close."], "caution": "Some of these results are doubtful; see the notes after them.", "structure": {"cell": {"a": 5.23, "c": 10.712}, "sites": [["Cu", "4d", 0, 0.5, 0.25], ["Be", "2a", 0, 0, 0], ["Sn", "2b", 0, 0, 0.5], ["S", "8i", 0.2243, 0.2243, 0.1255]], "relaxed_in": "r²SCAN", "starting_structure": "a calculated one, made by putting other elements into a structure from the Materials Project or the Crystallography Open Database and relaxing it with the learned potential PET-OMat", "slab": {"atoms": 72, "thickness_A": 15.7, "surface_cell": {"a": 7.4, "b": 11.92, "gamma": 108.1}}}, "values": {"mean_surface_energy_J_per_m2": null, "ionisation_energy_eV": null, "electron_affinity_eV": null}, "ground_state": {"method": "r²SCAN", "program": "dft", "energy_above_hull_meV_per_atom": 26, "magnetic_order": "none"}, "notes_on_the_results": {"notes": ["As cut, the slab seems to have an electric field inside, from a polar cut or from charge that passes between its sides, and it wasn't relaxed. Another termination of this face needn't have one. Such a field tilts a slab's levels, and makes its energy depend on its thickness. So its figures are unreliable, and none is given as a value."], "on_the_method": {"known_error": "None applies, since it gives no value."}}, "run_times": {"this_property": ["The learned potential PET-OMat, first guess at the structure, which DFT may not use (8 atoms): 8 s on 4 vCPUs (AMD EPYC).", "The learned potential PET-OMat, screening and relaxations of candidate slabs, 5 runs (at most 128 atoms): from 56 s (1 face) to 3.9 min (13 faces) on 16 vCPUs (Intel Xeon), summing to 8.4 min.", "r²SCAN single point, 18 runs: from 31 s (40 atoms, 25 k-points, cell with vacuum) to 8.2 min (96 atoms, 36 k-points, cell with vacuum) on 16 vCPUs (AMD EPYC), summing to 41 min.", "r²SCAN single point, 11 runs: from 18 s (8 atoms, 250 k-points) to 2.6 min (8 atoms, 1,452 k-points) on 4 vCPUs (AMD EPYC), summing to 9.9 min.", "r²SCAN relaxation in a fixed cell, 5 runs (cell with vacuum): from 17 s (24 atoms, 25 k-points, 5 steps) to 5.1 min (96 atoms, 16 k-points, 6 steps) on 16 vCPUs (AMD EPYC), summing to 11 min.", "r²SCAN single point with band energies (32 atoms, 36 k-points, bands at 28 k-points, cell with vacuum): 54 s on 16 vCPUs (AMD EPYC).", "r²SCAN single point with band energies, 2 runs (8 atoms, bands at 1 k-point): 9 s (5×5×5 k-mesh) and 9 s (147 k-points) on 4 vCPUs (AMD EPYC).", "HSE06 single point with band energies (8 atoms, 5×5×5 k-mesh, bands at 1 k-point): 19 s on 16 vCPUs (AMD EPYC).", "HSE06 single point (24 atoms, 16 k-points, cell with vacuum): 6.2 min on 16 vCPUs (AMD EPYC).", "HSE06 single point (64 atoms, 6 k-points, cell with vacuum): 65 min on 32 vCPUs (AMD EPYC).", "Together these used 53 vCPU-hours.", "These runs were for 7 cuts of its faces together."]}}